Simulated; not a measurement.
{"formula": "MoO2(TeO3)", "space_group": "Cc", "property": "Bader charges", "method": {"name": "r²SCAN, with Bader's analysis of the density", "program": "our DFT code", "known_error": "In our tests on over 100 crystals, our DFT code's and VASP's mean charges of an element differed by 0.01 e in the median, and by about 0.3 e at most, in perchlorates, where our DFT code's match a calculation with all the electrons."}, "notes": ["Sites are numbered by element in the order of the structure's list, and are given only where an element's atoms differ by 0.05 e or more.", "A Bader charge is not an oxidation state: in a salt it's usually smaller, and in an alloy it also counts how the atoms share the space.", "Our own script averages the atoms' charges, and gives any maximum of the density on a bond between two like atoms of a non-metal or metalloid to those atoms.", "The values leave out spin–orbit coupling.", "The remaining notes are on the crystal's structure and ground state.", "The gap in r²SCAN is typically 20 to 30% too narrow, by our tests."], "structure": {"cell": {"a": 8.548, "b": 6.624, "c": 7.639, "beta": 111.62}, "sites": [["Mo", "4a", 0, 0.0122, 0], ["Te", "4a", 0.021, 0.465, 0.3025], ["O", "4a", 0.0216, 0.2882, 0.1049], ["O", "4a", 0.2113, 0.036, 0.608], ["O", "4a", 0.2498, 0.4433, 0.4473], ["O", "4a", 0.4459, 0.2263, 0.941], ["O", "4a", 0.4844, 0.4226, 0.2736]], "relaxed_in": "r²SCAN", "starting_structure": "a calculated one from the Alexandria database"}, "values": {"mean_charges_e": {"Mo": 2.85, "Te": 2.51, "O": -1.07}, "charges_of_unlike_sites_e": {"O1": -1.18, "O2": -0.87, "O3": -1.2, "O4": -1.16, "O5": -0.96}, "mean_basin_volumes_Å3": {"Mo": 8.9, "Te": 16.8, "O": 15.0}}, "ground_state": {"method": "r²SCAN", "program": "our DFT code", "energy_above_hull_meV_per_atom": 47, "magnetic_order": "none"}, "run_times": {"this_property": ["Our DFT code, r²SCAN single point with Bader charges (14 atoms, 196 k-points): 59 s on 4 vCPUs (Intel Xeon)."]}}